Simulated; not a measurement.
{"formula": "Sc2WO6", "space_group": "P4_2/mnm", "property": "vacancy", "of": {"defect": "W vacancy", "charge": 0}, "method": {"name": "r²SCAN supercell, relaxed in a fixed cell", "program": "dft", "known_error": "In 25 pure metals the vacancy's energy was 0.3 eV from the measured one on average and up to 1.1 eV off, and five vacancies other than O's in compounds with a gap were 0.2 to 1.1 eV too low; no alloy or metallic compound was checked, and of magnetic compounds only two oxides, whose O vacancies were 0.3 and 0.9 eV too high."}, "notes": ["It is in a supercell of 90 atoms that repeats every 10.5 Å.", "In the compound the chemical potential of W is at most its element's, and wherever it is lower, the vacancy costs less by as much.", "Only the neutral defect was calculated, though in a crystal with a gap a charged one may cost less.", "The values leave out spin–orbit coupling.", "The remaining notes are on the crystal's structure and ground state.", "The gap in r²SCAN is typically 20 to 30% too narrow, by our tests.", "With spin–orbit coupling a gap in r²SCAN is usually too narrow, so it needn't be nearer the real one than the gap without."], "caution": "Some of these results are doubtful; see the notes after them.", "structure": {"cell": {"a": 4.755, "c": 9.333}, "sites": [["Sc", "4e", 0, 0, 0.3336], ["W", "2a", 0, 0, 0], ["O", "4f", 0.2875, 0.2875, 0], ["O", "8j", 0.3102, 0.3102, 0.347]], "relaxed_in": "r²SCAN", "starting_structure": "a calculated one from the Alexandria database"}, "values": {"formation_energy_with_its_atom_put_in_its_element_eV": 16.08, "the_same_with_no_atom_moved_eV": 19.7, "element_as": "bcc W (space group Im-3m)", "change_of_net_moment_muB": 2.0}, "ground_state": {"method": "r²SCAN", "program": "dft", "energy_above_hull_meV_per_atom": 9, "magnetic_order": "none"}, "notes_on_the_results": {"notes": ["Relaxing moves the nearest atoms: 6 O by between 0.76 Å inwards and 0.24 Å outwards. That counts only the distance from the site, and the whole move is up to 1.80 Å. The distances that shorten by 0.4 Å or more, to under 3.6 Å, are 1 O–O from 2.72 to 1.32 Å, 1 O–O from 2.86 to 1.36 Å, 1 O–Sc from 3.64 to 3.06 Å, 2 O–Sc from 4.69 to 3.19 Å, 1 O–O from 2.72 to 2.23 Å, 1 O–O from 3.83 to 2.84 Å and 3 more, which may include new bonds.", "The crystal's gap in r²SCAN is 2.91 eV, and the vacancy leaves 2.0 empty states in it, about 1.2 eV above the valence band.", "Many real oxides, nitrides and halides trap a hole on one or two anions beside a cation's vacancy, and a functional without exact exchange tends to spread it. So such a vacancy's empty levels may lie much deeper in the gap, and nothing here shows that it is a shallow acceptor.", "A learned potential (PET-OMat) gave DFT its first guess. It also pushed the atoms around this vacancy to look for other minima, and the lowest that it reached in that way led DFT to the form that counts. Such a search can miss a still lower one. Six further starting structures for DFT had a new bond or two between the vacancy's anions. Those gave no clearly lower form. Also relaxed: the same site from a starting structure with bonded anions, 0.37 eV higher (its largest move is O's 1.55 Å, its shortest new contact is O–O at 1.31 Å and its highest filled level lies about 0.8 eV above the valence band); the same site from a starting structure with bonded anions, 0.39 eV higher (its largest move is O's 1.84 Å and its shortest new contact is O–O at 1.39 Å); the same site from a starting structure with bonded anions, 0.56 eV higher (its largest move is O's 2.45 Å and its shortest new contact is O–O at 1.31 Å); the same site from a starting structure with bonded anions, 0.70 eV higher; the same site from a starting structure with bonded anions, 0.89 eV higher; the same site from a starting structure with bonded anions, 2.09 eV higher; the same site from the undistorted crystal, 2.65 eV higher.", "The remaining notes are on the crystal's structure and ground state.", "The crystal lies 9 meV per atom above another structure of this formula, one built by analogy with a form of Sc₂TeO₆, in space group P321."]}, "run_times": {"this_property": ["The learned potential PET-OMat, relaxations of a supercell with a vacancy (89 atoms, 1 defect position): 2.0 min on 16 vCPUs (Intel Xeon).", "r²SCAN relaxation in a fixed cell, 14 runs (8 k-points): from 57 s (90 atoms, 6 steps) to 8.3 min (89 atoms, spin-polarised, 26 steps) on 16 vCPUs (AMD EPYC), summing to 36 min.", "r²SCAN single point, 23 runs (89 atoms, spin-polarised): from 40 s to 2.7 min (both of those: 8 k-points) on 16 vCPUs (AMD EPYC), summing to 26 min.", "r²SCAN single point, 2 runs (18 atoms): 14 s (40 k-points) and 23 s (90 k-points) on 4 vCPUs (AMD EPYC).", "Together these used 17 vCPU-hours.", "Its runs, timed or not, include those on the perfect crystal, but not any shared ones behind its element's energy."]}}